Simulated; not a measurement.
{"formula": "Sc3MgRu2", "space_group": "P4/mmm", "property": "barrier to an atom's migration", "of": {"atom": "Sc", "mechanism": "vacancy", "path": "the easiest"}, "method": {"name": "r²SCAN in a supercell, on paths from nudged elastic bands in the learned potential PET-MAD", "program": "The DFT code, with UPET 0.3.1 and ASE 3.30 for the paths", "known_error": "For vacancies in eight pure metals in our tests, plain r²SCAN missed measured barriers by 0.12 eV on average."}, "notes": ["The barrier is the least energy, above the lowest form of one isolated vacancy, at which the hops that were found join into an endless path. The energy to make the vacancy, its binding to other defects, and zero-point motion are left out.", "The supercell has 54 atoms and repeats every 9.7 Å, with the crystal's lattice held. The vacancy is neutral, since the crystal is a metal.", "The potential's own values and the size corrections come from structures that the learned potential PET-MAD relaxed and DFT didn't. The potential was trained on r²SCAN.", "Only hops between Sc's own sites were tried, though in an alloy a path through another element's may be lower.", "Each energy has its own size correction, for the strain between the defect and its periodic copies, which the potential finds in a cell of 216 atoms.", "An element's sites are numbered in the order in which the structure lists them.", "Fixed settings of the search for hops, unless a run says otherwise: BFGS relaxes the defect's forms to 0.015 eV/Å or for 150 steps, whichever comes first. A band starts with 5 to 9 images between its ends, and has springs of 1 eV/Å² and the improved tangent. FIRE moves it to 0.3 eV/Å or for 25 steps, and then, with its top image climbing and looser limits for the others, to 0.04 eV/Å or for 80 steps. A band that passes a resting place is split there. A top image that hasn't settled is then moved on its own, by BFGS. A hop is given up if its ends relax to other places, if over 0.12 eV/Å is left on its top image, or if an atom jumps over 2.2 Å between images. In a larger cell BFGS relaxes each form and saddle to 0.01 eV/Å or for 110 steps, with a saddle kept from moving along its band. Any band still running 120 minutes into the search is stopped, and so is any relaxation at 180 minutes.", "Fixed settings of DFT's correction of a hop: it takes up to 10 quasi-Newton steps, which start from the potential's force constants and move no atom over 0.2 Å. They end once the next is predicted to change the energy by under 0.02 eV, or 0.06 after the last that is allowed, and that change is added. A saddle whose first forces reach 0.15 eV/Å (rms) is also tested by a step off it."], "caution": "Some of these results are doubtful; see the notes after them.", "values": {"barrier_eV": 0.8, "path_crosses_the_crystal": "in the ab plane", "hops_calculated_in_DFT": [{"between": "Sc2 and Sc2", "length_Å": 3.24, "direction": "along a", "saddle_above_the_lowest_form_eV": 0.8}], "neighbours_of_the_moving_atom": {"at_the_limiting_saddle": "2 Ru at 2.42 Å and 2 Mg at 2.99 Å", "nearest_other_atom_there": "Sc at 3.45 Å", "nearest_Ru_there_had_they_not_moved": "2.21 Å", "nearest_Ru_when_it_is_on_its_lattice_site": "4 at 2.70 Å"}, "size_correction_in_the_barrier_eV": -0.1, "by_the_learned_potential_alone": {"barrier_eV": 0.93, "energies_along_the_limiting_hop_without_size_correction_eV": [0.0, 0.29, 0.83, 1.03, 0.81, 0.27, 0.0], "limiting_hop_bows_by_Å": 0.1}}, "structure": {"cell": {"a": 3.243, "c": 10.777}, "sites": [["Sc", "1a", 0, 0, 0], ["Sc", "2g", 0, 0, 0.2852], ["Mg", "1d", 0.5, 0.5, 0.5], ["Ru", "2h", 0.5, 0.5, 0.1528]], "relaxed_in": "r²SCAN", "starting_structure": "a calculated one from the Materials Project"}, "ground_state": {"method": "r²SCAN", "program": "dft", "energy_above_hull_meV_per_atom": 0, "magnetic_order": "none"}, "notes_on_the_results": {"notes": ["As the potential relaxes it, without DFT, the vacancy is lowest at Sc2. It is 1.14 eV higher at Sc1.", "On the potential's vacancy and saddle, r²SCAN found forces of 0.09 eV/Å (rms). Relaxing them in r²SCAN moved atoms by up to 0.05 Å. That took 1 step for the vacancy and 1 step for the saddle.", "No barrier is given for all three directions, since the search in the learned potential found no path in all three directions among the hops of up to 6.3 Å that it screened. It dropped 4 of those, for lying over about 5 eV halfway or for sliding to another resting place. Longer hops weren't tried.", "In the supercell the potential has 1.03 eV for the saddle that limits its own easiest path, and on the same structures, with no atom moved, a second potential, PET-OMat, has 0.99 eV.", "The search follows a limited number of forms and hops, and can miss a lower path. Of 9 candidate hops, 1 was followed to a saddle."]}, "run_times": {"this_property": ["The learned potential PET-MAD, relaxations and nudged elastic bands for a vacancy's hops (53 atoms, at least 1 path, minima and saddles relaxed again with 215 atoms): 71 s on 16 vCPUs (AMD EPYC).", "The learned potential PET-MAD, finite-difference Hessian to precondition DFT's steps, 2 runs (53 atoms): 52 to 55 s each on 4 vCPUs (AMD EPYC).", "r²SCAN single point, 4 runs (53 atoms, 54 k-points): 65 s to 2.0 min each on 16 vCPUs (AMD EPYC), summing to 6.0 min.", "Together these used 2.0 vCPU-hours."]}}